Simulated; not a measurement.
{"formula": "LaYS3", "space_group": "P2_1/m", "property": "electronic permittivity and Born charges", "method": {"name": "HSE06 perturbation theory, with the ions held, on the structure from r²SCAN", "program": "dft", "known_error": "In our tests of HSE06 on 19 crystals without moments, the electronic permittivity was typically 2% from the measured one, and at worst 35% too low."}, "notes": ["The structure's stability wasn't tested in HSE06.", "The remaining notes are on the crystal's structure and ground state.", "The gap in r²SCAN is typically 20 to 30% too narrow, by our tests."], "caution": "Some of these results are doubtful; see the notes after them.", "structure": {"cell": {"a": 11.136, "b": 4.028, "c": 21.773, "beta": 101.27}, "sites": [["La", "2e", 0.0912, 0.25, 0.364], ["La", "2e", 0.1998, 0.25, 0.0369], ["La", "2e", 0.309, 0.25, 0.2332], ["La", "2e", 0.698, 0.25, 0.2668], ["Y", "2e", 0.03, 0.25, 0.8502], ["Y", "2e", 0.1799, 0.25, 0.5462], ["Y", "2e", 0.4469, 0.25, 0.9165], ["Y", "2e", 0.523, 0.25, 0.5876], ["S", "2e", 0.0372, 0.25, 0.2297], ["S", "2e", 0.1249, 0.25, 0.663], ["S", "2e", 0.255, 0.25, 0.8233], ["S", "2e", 0.3636, 0.25, 0.4644], ["S", "2e", 0.453, 0.25, 0.134], ["S", "2e", 0.4935, 0.25, 0.7202], ["S", "2e", 0.6438, 0.25, 0.0137], ["S", "2e", 0.6575, 0.25, 0.4016], ["S", "2e", 0.7484, 0.25, 0.6732], ["S", "2e", 0.795, 0.25, 0.8649], ["S", "2e", 0.914, 0.25, 0.5363], ["S", "2e", 0.9423, 0.25, 0.0565]], "relaxed_in": "r²SCAN", "starting_structure": "a calculated one from the Materials Project"}, "values": {"electronic_permittivity": null, "refractive_index": null, "principal_refractive_indices": null, "birefringence": null, "reflectance_below_the_gap": null, "electronic_polarisability_Å3_per_formula_unit": null, "electronic_permittivity_tensor": null, "born_charges_e": null}, "ground_state": {"method": "r²SCAN", "program": "dft", "energy_above_hull_meV_per_atom": 0, "magnetic_order": "none"}, "notes_on_the_results": {"notes": ["Those differ slightly, which adds to the error of any difference between the runs, and can by itself fail a check.", "The numbers that follow are only as calculated, and are too unsure to count as results. The response to a field didn't converge with the k-points of our usual mesh, and no finer one was run.", "Electronic permittivity ε∞, with the ions held: 6.21 along b, and from 6.18 to 6.23 in the plane of a and c, with a mean of 6.21. Well below the gap and above the vibrations, the mean gives a refractive index of 2.492, and the birefringence is 0.010.", "Born charges in e, as means over directions, with their range over an element's sites: La +3.96 to +4.19, Y +3.68 to +3.89, S −2.70 to −2.54.", "Where the gap without exact exchange is narrow or closed, as it is here, HSE06's electronic permittivity can be far off."]}, "run_times": {"this_property": ["HSE06 single point (40 atoms, 10 k-points): 2.2 min on 16 vCPUs (Intel Xeon).", "HSE06 DFPT permittivity and Born charges with their ground state (40 atoms, 10 k-points): 87 min on 32 vCPUs (Intel Xeon).", "r²SCAN DFPT permittivity and Born charges with their ground state (40 atoms, 10 k-points): 6.1 min on 16 vCPUs (Intel Xeon).", "r²SCAN DFPT permittivity and Born charges with their ground state (40 atoms, 24 k-points, further k-points of its own for the field's response): 7.1 min on 16 vCPUs (Intel Xeon).", "Together these used 51 vCPU-hours."]}}